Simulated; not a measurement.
{"material": "amorphous Hf₅₃Ti₄₇ oxide", "nominal_atomic_percent": {"Hf": 17.67, "O": 66.67, "Ti": 15.67}, "how_its_cells_were_made": "The learned potential PET-MAD-S 1.6 cooled 6 melts of about 102 atoms (starting temperature 3800 to 4200 K) at 85 to 92 K/ps, with its pressure corrected to DFT's, to 45% of their starting temperature, and then to 300 K in a few ps. VASP, in r²SCAN+rVV10 without spin, then relaxed each glass's atoms and volume at 0 K. Springs kept the hot anions from pairing. So fast a quench leaves more disorder than a real glass has, and the composition may really crystallise or unmix.", "cell": "Number 1 of 6. One cell's values scatter about the glass's.", "atoms_in_the_cell": {"Hf": 18, "O": 68, "Ti": 16}, "structure": {"method": "A learned potential's quench, last relaxed in r²SCAN+rVV10 by our DFT code.", "cubic_cell_side_angstrom": 10.681, "positions_angstrom": {"Hf": [[9.52, 0.28, 8.69], [0.87, 10.16, 3.84], [4.64, 0.01, 3.24], [6.67, 5.27, 0.77], [9.7, 3.95, 9.98], [4.23, 3.11, 1.33], [6.84, 9.34, 7.89], [1.92, 1.16, 10.36], [0.78, 8.13, 6.73], [1.12, 3.71, 1.38], [1.46, 0.72, 6.75], [7.32, 2.6, 7.76], [5.21, 8.63, 0.4], [9.18, 7.09, 8.96], [9.02, 7.45, 4.51], [5.85, 7.97, 4.8], [9.57, 10.21, 1.36], [4.47, 2.61, 5.26]], "O": [[9.65, 3.58, 1.38], [8.0, 0.75, 2.39], [2.37, 2.12, 1.43], [4.67, 6.47, 4.09], [6.4, 5.96, 5.77], [2.56, 0.8, 8.47], [0.29, 5.42, 0.4], [10.41, 1.64, 7.33], [0.73, 1.22, 4.92], [2.08, 6.3, 3.5], [2.67, 10.1, 2.97], [8.31, 0.29, 10.59], [7.22, 6.87, 3.62], [6.23, 3.5, 4.48], [6.3, 1.01, 4.16], [7.63, 8.85, 5.45], [0.58, 7.37, 8.67], [8.88, 9.14, 3.06], [0.62, 4.14, 3.29], [3.25, 4.15, 4.95], [2.0, 9.66, 5.76], [2.89, 10.1, 0.23], [6.19, 9.3, 3.25], [5.08, 4.51, 10.51], [2.72, 8.09, 7.52], [6.3, 9.71, 9.81], [6.41, 4.4, 8.13], [4.23, 2.04, 3.22], [0.15, 0.1, 10.34], [6.31, 2.47, 1.33], [2.88, 4.67, 1.55], [8.66, 3.39, 6.49], [9.49, 7.08, 6.67], [7.54, 4.52, 2.53], [9.79, 6.43, 2.68], [8.77, 9.06, 8.55], [8.86, 0.59, 5.11], [5.99, 1.69, 9.34], [3.71, 3.21, 7.55], [3.43, 1.06, 6.02], [4.02, 7.77, 9.83], [8.69, 2.44, 9.26], [0.4, 3.73, 5.75], [0.29, 9.93, 7.58], [7.15, 7.22, 8.41], [9.81, 5.11, 8.31], [3.86, 7.95, 1.93], [5.69, 2.03, 6.78], [4.9, 10.4, 7.75], [1.05, 6.06, 6.08], [5.26, 10.65, 1.27], [9.5, 7.96, 0.18], [8.29, 5.44, 10.31], [9.13, 5.39, 4.79], [4.24, 5.93, 7.98], [5.13, 4.88, 2.35], [4.4, 9.43, 4.89], [0.05, 0.64, 2.42], [5.36, 8.16, 6.82], [0.74, 2.86, 10.19], [3.7, 2.43, 10.02], [8.89, 2.86, 3.87], [0.04, 8.52, 4.79], [2.4, 5.2, 9.44], [6.37, 7.15, 0.84], [1.77, 7.47, 0.34], [7.73, 0.49, 7.66], [0.55, 8.83, 2.06]], "Ti": [[9.44, 4.52, 3.02], [0.01, 7.06, 1.15], [4.37, 1.56, 8.2], [9.76, 2.11, 5.51], [6.0, 6.06, 7.52], [1.64, 4.89, 4.78], [6.26, 5.28, 3.92], [7.74, 10.29, 3.99], [3.59, 6.18, 2.6], [9.96, 5.05, 6.45], [6.6, 0.82, 0.16], [3.82, 9.39, 6.65], [3.94, 4.4, 8.96], [7.23, 2.37, 3.1], [2.31, 8.92, 1.39], [2.46, 7.03, 9.19]]}}, "density": {"method": "The volume that VASP's r²SCAN+rVV10 gave after the learned potential's quench.", "known_error": "It was 4% from the measured density (root mean square) in 45 oxide glasses and dense films.", "g_per_cm3": 6.9}, "thermal_conductivity": {"method": "Calculated by the harmonic theory of Allen and Feldman, in r²SCAN+rVV10 without spin, by our plane-wave PAW DFT code. That relaxed the cell's atoms again at its volume, to 0.003 eV/Å, and found its force constants by perturbation theory, at 500 eV and Γ. They were interpolated to 4×4×4 wavevectors, with the long-ranged forces of the Born charges. A mode's diffusivity sums its couplings to the others by the heat flux, and we gave that sum's delta function a Gaussian's standard deviation of 1.2 meV, which is four spacings of the lower half of the modes. The modes have Bose–Einstein statistics, and the structure is frozen at every temperature. Anharmonicity, the long free paths of sound waves, any electrons' heat and a film's interfaces are left out.", "known_error": "It usually reads low, and it failed its check on films. For about 55 bulk oxide glasses at room temperature, it gave a median 0.8 of the measured value, and 0.65 to 1.1 for eight in ten. About a quarter of those were measured as diffusivities, which we multiplied by our own heat capacities. For 19 oxide and nitride films the median was 0.8 too, but that range was 0.5 to 1.6, and it predicted the changes between one laboratory's films no better than assuming none. In–Zn and In–Ga–Zn oxides read 0.45 to 0.75, and no oxide of Hf or Zr could be checked. Other temperatures are nearly unchecked, and the cold values can be much lower still, as Si₃N₄'s was at 100 K.", "at_300_k_w_per_m_k": 0.901, "along_x_y_and_z_at_300_k_w_per_m_k": [0.921, 0.904, 0.878], "by_temperature_w_per_m_k": {"100 K": 0.398, "150 K": 0.581, "200 K": 0.722, "250 K": 0.826, "300 K": 0.901, "400 K": 0.997, "500 K": 1.05, "600 K": 1.08}}, "dielectric_response": {"method": "Perturbation theory in r²SCAN+rVV10 by our DFT code, on a shifted 2×2×2 mesh, with the ions' part from the harmonic modes at Γ. One soft mode can dominate that part in a cell.", "known_error": "These weren't themselves checked against measurements. In 356 oxide cells both constants were a median 2% above those of a method in VASP, whose static constant erred by about 25% against measured oxides. That one was 1.6 to 1.8 times too high for five of nine films with much La or Zr, and only 0.4 to 0.6 of the four highest measured constants, those of Nb₂O₅, SrTa₂O₆, LaLuO₃ and a bismuth borate.", "electronic_dielectric_constant": 4.87, "static_dielectric_constant": 24.4, "mean_born_charges_e": {"Hf": 5.23, "O": -2.55, "Ti": 4.96}}, "run_times": ["r²SCAN+rVV10 relaxation, perturbation theory with a field and Allen–Feldman sums in our DFT code (102 atoms): 827 s on 16 vCPUs (AMD EPYC)."]}